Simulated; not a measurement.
{"material": "Hf0.5Zr0.5O2 with N on 3.12% of the anion sites and compensating vacancies on 1.56% of the O sites, as a (001) film at 0% biaxial strain", "wanted": "its permittivity, stiffness and piezoelectric constants", "series": ["Fluorite oxides with 2 N on anion sites and 1 anion vacancy, in a cell of 32 formula units, as a (001) film at 0% strain: the host changes", "Hf0.5Zr0.5O2 with 2 N on anion sites and 1 anion vacancy, in a cell of 32 formula units, as a (001) film: the strain changes"], "method": "Plane-wave PAW DFT in our DFT code, at 0 K, in a neutral periodic cell of 32 formula units, Hf16Zr16O61N2, with a smooth cutoff centred at 570 eV (510 in HSE06). Structures were searched with the learned potential PET-MAD, and relaxed on the forces of r²SCAN+rVV10. The cations are in one fixed quasi-random arrangement. Vacancies and guest anions are on the lowest sites that a search of each stress-free phase found. The search for the tetragonal phase leans against forms in which Hf and Zr lose their eighth bond, so such a form can lie lower. The film is a bulk cell with no surfaces, whose plane is held at this strain from the same composition's stress-free polar phase (positive is tensile). It can stretch and shear out of that plane. The other phases are clamped to that plane, each in the lowest of the orientations that fit it best. One that wasn't found may last in an orientation that fits less well. Values in r²SCAN, PBEsol and LDA are each relaxed again in that functional, on its own lattice. Gaps are between the last filled and the first empty level on four k-points that include Γ, after a search for lower electronic states, and HSE06's are on the r²SCAN+rVV10 structures. Optical permittivities and Born charges are by perturbation theory, on k-points that our DFT code refines. The ions' harmonic response, the stiffness and the Berry phases are by finite differences on the k-point (¼, ¼, ¼).", "definitions": "Permittivities are relative and at fixed strain, stiffnesses are at fixed field, and piezoelectric constants are the proper ones. All are those of one domain, with no part from moving walls, hopping defects or a change of phase. Axes 1, 2 and 3 are x, y and z, which lie along or near each cell's a, b and c. In the polar phase a is the long axis, and c points along the polarisation as counted from the fluorite structure. The tetragonal phase has a cell like the fluorite's, and its fourfold axis is that of its largest shift, which is usually a. d33f is along the normal of the film, with the plane across it clamped. A mean is a third of the trace. Stiffnesses are the slopes of the stress in the strained state, and C13 is that of σ3. The effective polar frequency is that at which one vibration with all the Born charges' strength would give the ions' part of the permittivity. The shifts are means along axis 3, for a field or a strain along it, and linearity is tested only there. Coordinations are Hoppe's effective ones.", "known_errors": ["Mean errors of r²SCAN+rVV10 against measurements at room temperature, with marks that were set beforehand: monoclinic and polar fluorites' static permittivity, 17% on 4 values (mark 25%); bulk yttria-stabilised zirconia's static permittivity, 21% on 4 values (mark 20%) and 44% on 1 change with doping, which misses; doped tetragonal and cubic films' static permittivity, 41% on 6 values (mark 25%), which misses; yttria-stabilised zirconia's optical permittivity, 9% on 1 value (mark 10%).", "For HfO2 and its alloys alone, the sizes were off by these amounts: static permittivity −31 to +145% (8 values).", "For ZrO2 and its alloys alone, the sizes were off by these amounts: static permittivity −11 to +27% (6 values); optical permittivity +9% (1 value).", "Laboratories differ by up to about half on these permittivities. Stiffnesses, piezoelectric constants, strained films and uncompensated vacancies weren't checked against measurements.", "Against denser k-meshes, in one or two doped cells, the semilocal permittivities, stiffnesses and e33 moved by 0.2% at most, and the shears' e by under 2%, but the one k-point splits tetragonal HfO2's two equal principal values by up to 6%.", "In 16 polar cells VASP, along our DFT code's patterns of shifts, differed on average by 2.9% in the ions' part of ε33, 3.7% in e33 and 0.6% in C33.", "In 3 doped hafnias, the standard deviation between two or three quasi-random arrangements was 0 to 2% in the monoclinic phase's mean static permittivity, 1 to 5% in the polar one's, 18 to 39% in the tetragonal one's and 7 to 43% in e33.", "In 5 doped zirconias, the standard deviation between two or three quasi-random arrangements was 0 to 1% in the monoclinic phase's mean static permittivity, 1 to 10% in the polar one's, 2 to 7% in the tetragonal one's and 3 to 32% in e33."], "doubts": ["Some of these results are doubtful; see the notes after them."], "phases": {"polar orthorhombic (Pca2₁)": {"mean_static_permittivity": {"r²SCAN+rVV10": 22.7, "r²SCAN": 23.4, "PBEsol": 24.0, "LDA": 22.6}, "static_permittivity_normal_to_the_film": {"r²SCAN+rVV10": 24.0, "r²SCAN": 24.7, "PBEsol": 24.9, "LDA": 23.5}, "static_permittivity_11_22_33": {"r²SCAN+rVV10": [20.1, 23.9, 24.0], "r²SCAN": [20.6, 24.7, 24.7], "PBEsol": [21.3, 25.7, 24.9], "LDA": [20.1, 24.2, 23.5]}, "mean_optical_permittivity": {"r²SCAN+rVV10": 4.97, "r²SCAN": 4.95, "PBEsol": 5.41, "LDA": 5.42}, "e33_C_per_m2": {"r²SCAN+rVV10": -1.16, "r²SCAN": -1.02, "PBEsol": -1.1, "LDA": -1.26}, "e31_C_per_m2": {"r²SCAN+rVV10": -1.31, "r²SCAN": -1.55, "PBEsol": -1.26, "LDA": -0.97}, "e32_C_per_m2": {"r²SCAN+rVV10": -1.45, "r²SCAN": -1.44, "PBEsol": -1.38, "LDA": -1.34}, "e15_C_per_m2": {"r²SCAN+rVV10": -0.17, "r²SCAN": -0.23, "PBEsol": -0.18, "LDA": -0.11}, "e24_C_per_m2": {"r²SCAN+rVV10": 0.66, "r²SCAN": 0.65, "PBEsol": 0.69, "LDA": 0.72}, "d33f_pm_per_V": {"r²SCAN+rVV10": -2.88, "r²SCAN": -2.54, "PBEsol": -2.85, "LDA": -3.14}, "C11_C22_C33_GPa": {"r²SCAN+rVV10": [394, 399, 402], "r²SCAN": [375, 397, 403], "PBEsol": [379, 383, 386], "LDA": [413, 402, 401]}, "C23_C13_C12_GPa": {"r²SCAN+rVV10": [135, 120, 155], "r²SCAN": [133, 112, 145], "PBEsol": [132, 119, 151], "LDA": [142, 135, 170]}, "C44_C55_C66_GPa": {"r²SCAN+rVV10": [88, 89, 123], "r²SCAN": [86, 84, 119], "PBEsol": [81, 84, 117], "LDA": [86, 92, 126]}, "gap_eV": {"r²SCAN+rVV10": 3.67, "r²SCAN": 3.73, "PBEsol": 3.31, "LDA": 3.28, "HSE06": 4.65}, "lattice_constants_A": {"r²SCAN+rVV10": [5.247, 5.042, 5.082], "r²SCAN": [5.262, 5.053, 5.095], "PBEsol": [5.238, 5.036, 5.074], "LDA": [5.194, 4.999, 5.032]}, "what_explains_them_in_r²SCAN+rVV10": {"angles_deg": [90.0, 89.8, 90.0], "volume_per_cation_site_A3": 33.61, "density_g_per_cm3": 8.213, "by_element": {"Hf": {"coordination": 6.7, "bond_A": 2.134, "bader_charge_e": 2.72, "mean_born_charge_e": 5.21, "shift_against_O_pm_per_MV_per_cm": 0.76, "shift_against_O_pm_per_percent_of_strain": -0.91}, "Zr": {"coordination": 6.6, "bond_A": 2.144, "bader_charge_e": 2.67, "mean_born_charge_e": 5.28, "shift_against_O_pm_per_MV_per_cm": 0.82, "shift_against_O_pm_per_percent_of_strain": -0.98}, "O": {"coordination": 3.4, "bond_A": 2.138, "bader_charge_e": -1.36, "mean_born_charge_e": -2.65}, "N": {"coordination": 3.8, "bond_A": 2.131, "bader_charge_e": -1.71, "mean_born_charge_e": -3.11, "shift_against_O_pm_per_MV_per_cm": 0.39, "shift_against_O_pm_per_percent_of_strain": -0.8}}, "mean_stress_in_the_plane_GPa": 0.0, "anions'_mean_polar_shift_A": 0.274, "vacancies'_and_guest_anions'_sites": [{"what": "N", "bonded_sites": ["Hf", "Zr", "Zr", "Zr"], "nearest_vacancy_A": 4.2}, {"what": "N", "bonded_sites": ["Hf", "Hf", "Hf", "Zr"], "nearest_vacancy_A": 2.5}, {"what": "anion vacancy", "bonded_sites": ["Hf", "Zr", "Zr"]}], "effective_polar_frequency_per_cm": 312, "ions'_part_of_the_permittivity_33": {"linear": 19.1, "between fields of ±1 MV/cm": 19.1}, "with_the_ions_clamped": {"e33_C_per_m2": 0.61, "C33_GPa": 441}, "ions'_part_of_e33_C_per_m2": {"linear": -1.77, "between strains of ±0.5%": -1.77}}}, "tetragonal (P4₂/nmc)": {"orientation": "It has its fourfold axis in the film's plane.", "mean_static_permittivity": {"r²SCAN+rVV10": 47.7, "r²SCAN": 70.8, "PBEsol": 48.9, "LDA": 45.6}, "static_permittivity_normal_to_the_film": {"r²SCAN+rVV10": 76.8, "r²SCAN": 149.1, "PBEsol": 77.6, "LDA": 61.8}, "static_permittivity's_principal_values": {"r²SCAN+rVV10": [19.4, 46.4, 77.2], "r²SCAN": [19.6, 43.4, 149.4], "PBEsol": [20.9, 48.2, 77.7], "LDA": [20.5, 50.5, 65.9]}, "mean_optical_permittivity": {"r²SCAN+rVV10": 4.99, "r²SCAN": 4.95, "PBEsol": 5.43, "LDA": 5.46}, "gap_eV": {"r²SCAN+rVV10": 4.17, "r²SCAN": 4.19, "PBEsol": 3.7, "LDA": 3.69, "HSE06": 5.18}, "lattice_constants_A": {"r²SCAN+rVV10": [5.247, 5.042, 5.082], "r²SCAN": [5.262, 5.053, 5.099], "PBEsol": [5.238, 5.036, 5.075], "LDA": [5.194, 4.999, 5.021]}, "share_of_Hf_and_Zr_with_eight_bonds_of_those_that_vacancies_allow": {"r²SCAN+rVV10": 0.61, "r²SCAN": 0.5, "PBEsol": 0.61, "LDA": 0.82}, "what_explains_them_in_r²SCAN+rVV10": {"angles_deg": [88.7, 90.2, 90.0], "volume_per_cation_site_A3": 33.6, "density_g_per_cm3": 8.215, "by_element": {"Hf": {"coordination": 6.4, "bond_A": 2.127, "bader_charge_e": 2.72, "mean_born_charge_e": 5.24, "shift_against_O_pm_per_MV_per_cm": 5.02}, "Zr": {"coordination": 6.4, "bond_A": 2.15, "bader_charge_e": 2.68, "mean_born_charge_e": 5.33, "shift_against_O_pm_per_MV_per_cm": 4.24}, "O": {"coordination": 3.2, "bond_A": 2.137, "bader_charge_e": -1.36, "mean_born_charge_e": -2.67}, "N": {"coordination": 3.8, "bond_A": 2.16, "bader_charge_e": -1.76, "mean_born_charge_e": -3.27, "shift_against_O_pm_per_MV_per_cm": 4.52}}, "mean_stress_in_the_plane_GPa": 1.2, "anions'_mean_tetragonal_shift_along_a_b_c_A": [0.28, 0.0, 0.01], "vacancies'_and_guest_anions'_sites": [{"what": "N", "bonded_sites": ["Hf", "Hf", "Zr", "Zr"], "nearest_vacancy_A": 2.6}, {"what": "anion vacancy", "bonded_sites": ["Hf", "Hf", "Hf", "Zr"]}, {"what": "N", "bonded_sites": ["Hf", "Hf", "Zr", "Zr"], "nearest_vacancy_A": 2.6}], "effective_polar_frequency_per_cm": 201, "ions'_part_of_the_permittivity_33": {"linear": 71.7, "between fields of ±1 MV/cm": 100.4}}}, "monoclinic (P2₁/c)": {"orientation": "It has its long axis (when stress-free) along the film's normal and its twofold axis in the film's plane.", "mean_static_permittivity": {"r²SCAN+rVV10": 18.4, "r²SCAN": 18.9, "PBEsol": 19.3, "LDA": 18.4}, "static_permittivity_normal_to_the_film": {"r²SCAN+rVV10": 15.9, "r²SCAN": 16.3, "PBEsol": 16.6, "LDA": 15.7}, "static_permittivity's_principal_values": {"r²SCAN+rVV10": [15.5, 19.7, 20.0], "r²SCAN": [15.9, 20.1, 20.5], "PBEsol": [16.3, 20.7, 21.1], "LDA": [15.5, 19.5, 20.1]}, "mean_optical_permittivity": {"r²SCAN+rVV10": 4.83, "r²SCAN": 4.8, "PBEsol": 5.23, "LDA": 5.24}, "gap_eV": {"r²SCAN+rVV10": 3.96, "r²SCAN": 4.02, "PBEsol": 3.54, "LDA": 3.5, "HSE06": 4.95}, "lattice_constants_A": {"r²SCAN+rVV10": [5.247, 5.042, 5.281], "r²SCAN": [5.262, 5.053, 5.306], "PBEsol": [5.238, 5.036, 5.286], "LDA": [5.194, 4.999, 5.242]}, "what_explains_them_in_r²SCAN+rVV10": {"angles_deg": [98.8, 90.1, 90.0], "volume_per_cation_site_A3": 34.52, "density_g_per_cm3": 7.996, "by_element": {"Hf": {"coordination": 6.6, "bond_A": 2.124, "bader_charge_e": 2.7, "mean_born_charge_e": 5.13, "shift_against_O_pm_per_MV_per_cm": 0.42}, "Zr": {"coordination": 6.7, "bond_A": 2.141, "bader_charge_e": 2.67, "mean_born_charge_e": 5.23, "shift_against_O_pm_per_MV_per_cm": 0.46}, "O": {"coordination": 3.4, "bond_A": 2.132, "bader_charge_e": -1.35, "mean_born_charge_e": -2.61}, "N": {"coordination": 3.8, "bond_A": 2.129, "bader_charge_e": -1.73, "mean_born_charge_e": -3.12, "shift_against_O_pm_per_MV_per_cm": 0.06}}, "mean_stress_in_the_plane_GPa": -1.0, "vacancies'_and_guest_anions'_sites": [{"what": "N", "bonded_sites": ["Hf", "Hf", "Hf", "Zr"], "nearest_vacancy_A": 2.5}, {"what": "anion vacancy", "bonded_sites": ["Hf", "Hf", "Zr"]}, {"what": "N", "bonded_sites": ["Hf", "Hf", "Zr", "Zr"], "nearest_vacancy_A": 4.0}], "effective_polar_frequency_per_cm": 352, "ions'_part_of_the_permittivity_33": {"linear": 11.2, "between fields of ±1 MV/cm": 11.2}}}}, "r²SCAN+rVV10_structure_of_the_polar_phase": {"cell_A": [[10.495, 0.0, 0.0], [0.0, 10.083, 0.0], [0.037, -0.002, 10.163]], "fractional_positions": {"Hf": "0.9813 0.9903 0.9990; 0.9835 0.9907 0.5008; 0.0122 0.7553 0.2491; 0.9851 0.4904 0.5005; 0.0163 0.2591 0.7500; 0.7353 0.7563 0.4994; 0.7317 0.2581 0.5011; 0.5182 0.7554 0.7546; 0.5124 0.7667 0.2534; 0.4857 0.4928 0.9991; 0.4838 0.4934 0.5002; 0.5151 0.2583 0.7497; 0.2503 0.9829 0.2424; 0.2335 0.7550 0.9975; 0.2392 0.7640 0.4922; 0.2353 0.2586 0.0009", "Zr": "0.0168 0.7566 0.7463; 0.9852 0.4909 0.9997; 0.0176 0.2588 0.2505; 0.7667 0.9922 0.7520; 0.7657 0.9919 0.2531; 0.7323 0.7579 0.0036; 0.7655 0.4901 0.7494; 0.7651 0.4922 0.2517; 0.7340 0.2608 0.0002; 0.4831 0.9897 0.0007; 0.4884 0.9800 0.5151; 0.5265 0.2787 0.2370; 0.2639 0.9909 0.7508; 0.2665 0.4915 0.7485; 0.2669 0.4928 0.2496; 0.2367 0.2575 0.5018", "O": "0.8662 0.8560 0.8756; 0.8847 0.8554 0.6237; 0.8667 0.8539 0.3752; 0.8821 0.8557 0.1260; 0.9354 0.5886 0.8166; 0.8186 0.5885 0.5674; 0.9378 0.5876 0.3212; 0.8187 0.5917 0.0694; 0.8673 0.3553 0.8734; 0.8841 0.3531 0.6243; 0.8669 0.3517 0.3755; 0.8880 0.3552 0.1250; 0.9335 0.0917 0.8220; 0.8164 0.0889 0.5685; 0.9332 0.0909 0.3225; 0.8185 0.0908 0.0728; 0.6163 0.8937 0.8770; 0.6358 0.8883 0.6300; 0.6207 0.8952 0.3809; 0.6299 0.8964 0.1300; 0.6846 0.6590 0.8211; 0.5687 0.6585 0.5721; 0.6833 0.6641 0.3189; 0.5621 0.6653 0.0670; 0.6149 0.3939 0.8715; 0.6336 0.3923 0.6247; 0.6216 0.3992 0.3798; 0.6814 0.1597 0.8186; 0.5659 0.1592 0.5713; 0.6665 0.1539 0.3258; 0.5693 0.1554 0.0731; 0.3656 0.8543 0.8744; 0.3843 0.8488 0.6294; 0.3772 0.8519 0.1207; 0.4345 0.5883 0.8172; 0.3164 0.5913 0.5645; 0.4339 0.5939 0.3215; 0.3156 0.5885 0.0666; 0.3667 0.3537 0.8734; 0.3853 0.3579 0.6238; 0.3724 0.3525 0.3726; 0.3808 0.3580 0.1205; 0.4323 0.0898 0.8226; 0.3227 0.0924 0.5733; 0.3239 0.0959 0.0852; 0.1152 0.8937 0.8728; 0.1365 0.8946 0.6194; 0.1094 0.8923 0.3711; 0.1278 0.8894 0.1197; 0.1844 0.6591 0.8195; 0.0698 0.6596 0.5653; 0.1873 0.6658 0.3138; 0.0667 0.6579 0.0702; 0.1173 0.3918 0.8751; 0.1326 0.3934 0.6251; 0.1189 0.3942 0.3751; 0.1356 0.3916 0.1247; 0.1831 0.1587 0.8236; 0.0686 0.1572 0.5727; 0.1940 0.1566 0.3235; 0.0721 0.1535 0.0737", "N": "0.6330 0.3988 0.1241; 0.3719 0.8872 0.3711"}}, "notes_on_the_results": {"doubts": ["In r²SCAN+rVV10, r²SCAN and PBEsol the tetragonal cell has distorted with the cell's own period, and only 50 to 61% of the Hf and Zr that could have eight bonds keep them. That can halve its permittivity. The other methods are in a less distorted form.", "The tetragonal phase's ions don't respond linearly to fields of ±1 MV/cm in r²SCAN+rVV10, so its linear values may hold only for much smaller ones."]}, "run_times": ["one phase's search with PET-MAD, and its r²SCAN+rVV10 relaxations in our DFT code, 6 runs (95 atoms): 848 to 4,438 s each on 8 vCPUs (AMD EPYC).", "one phase's r²SCAN+rVV10 relaxations in our DFT code as a clamped film, with starts and steps from PET-MAD, 3 runs (95 atoms): 161 to 346 s each on 8 vCPUs (AMD EPYC, Intel Xeon).", "r²SCAN+rVV10 relaxations and responses to fields and strains, for 3 phases, in our DFT code (95 atoms): 3,835 s on 16 vCPUs (AMD EPYC).", "the phases relaxed again in r²SCAN, in our DFT code, with steps from PET-MAD (95 atoms): 265 s on 8 vCPUs (Intel Xeon).", "r²SCAN relaxations and responses to fields and strains, for 3 phases, in our DFT code (95 atoms): 2,066 s on 16 vCPUs (Intel Xeon).", "the phases relaxed again in PBEsol, in our DFT code, with steps from PET-MAD (95 atoms): 266 s on 8 vCPUs (Intel Xeon).", "PBEsol relaxations and responses to fields and strains, for 3 phases, in our DFT code (95 atoms): 1,212 s on 16 vCPUs (AMD EPYC).", "the phases relaxed again in LDA, in our DFT code, with steps from PET-MAD (95 atoms): 314 s on 8 vCPUs (Intel Xeon).", "LDA relaxations and responses to fields and strains, for 3 phases, in our DFT code (95 atoms): 888 s on 16 vCPUs (AMD EPYC).", "HSE06 single points in our DFT code, with a search for lower electronic states (95 atoms): 29 s on one H100."]}